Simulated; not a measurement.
{"step": "SiHCH3* → CH3* + SiH*", "face": "tetragonal WSi₂(112)", "about": "Part of a network of reactions for the thermal atomic layer deposition of WSi2 on itself. The slab was cut from the crystal at rev-vdW-DF2's lattice (a = 3.226, c = 7.858 Å), and is 8.4 Å thick, with its lowest 57% of atoms held and Si outermost. In rev-vdW-DF2 it had the lowest surface energy of 19 endings of 9 low-index faces that aren't polar, each in its smallest cell, at chemical potentials midway between those of the film's equilibria with its two neighbouring solids. In rev-vdW-DF2's tests of this slab with Cl, CO and an adatom, a finer k-mesh than the energies' moved an energy of adsorption by up to 0.005 eV (0.3%), a wider cell (where the site was the same) by 0.04 eV (2.4%), and more held layers by 0.09 eV (5.5%), where the percentages are of those energies' mean size. Its outer atoms shift off their symmetric places, in patterns that lie within 0.02 eV a cell of one another. The film is taken to be this form of the crystal, though it may grow in another, or be amorphous.", "method": "Plane-wave PAW DFT in our DFT code. rev-vdW-DF2 made the structures and vibrations, from starts that learned potentials proposed, and r²SCAN+rVV10, optB88-vdW and RPBE are single points on those structures. optB88-vdW is close kin to rev-vdW-DF2, so their agreement shows little, and RPBE has no dispersion, so it binds large fragments too weakly. A star marks what is adsorbed. Each fragment is alone in its cell on a clean face, where a film that grows is crowded and rough. Energies are electronic, with no zero-point energy unless they say so. The slab is W24Si60, with its lowest 48 atoms held, in a cell of 1.24 nm² by 25 Å, with a dipole correction. Its k-mesh is 2×2 shifted for structures and 3×3 for energies, which are extrapolated from a Gaussian smearing of 0.2 eV. Each energy had a search for lower electronic states. rev-vdW-DF2's also tested for a magnet, and the other methods have spin only where it found one. Wavenumbers are with the slab held still, so by the reduced mass the stretch of a bond to one of its atoms is too low, by up to about half where that atom is much the lighter. Reactants and products are each at their lowest found, and apart, from runs that aren't among those timed here. Atoms count as bonded within 1.22 times the sum of their covalent radii plus 0.1 Å, and hollows of different stacking aren't told apart.", "search": "The learned potential PET-MAD began 18 scans and 40 guesses with the bonds half made, and refined the lowest, which it also tried at 24 other places. Another learned potential climbed from 32 copies of the lowest tops. DFT tried 2 of the lowest paths, and a lower one may exist. Moves between sites and conformers are taken to be faster than the step. One calculator jumped between all these structures, which is the likely cause of any warning on its trajectory's energy.", "known_errors": ["Against 15 barriers of small molecules on Ru, Rh, Ir and NiAl, derived from measurements (three are those of functionals that match molecular beams, one of them RPBE), the mean absolute error was 0.41 eV (46% of the mean size) in rev-vdW-DF2, 0.50 (55%) in r²SCAN+rVV10, 0.35 (39%) in optB88-vdW and 0.16 (18%) in RPBE. On average rev-vdW-DF2 put the 7 from the gas 0.56 eV (77%) too low, the 5 splittings on the surface 0.29 eV (31%) too low and the 3 recombinations 0.28 eV (22%) too high. In rev-vdW-DF2, 29 differences between them of over 0.2 eV (0.87 on average) were 58% off, and 86% had the right sign. So rev-vdW-DF2 missed our pass mark (0.2 eV and 25%, with differences under 50% off and 85% right in sign). RPBE met it. Trends between faces are barely tested. No measured case had a halogen, a precursor or a large ligand, or was on Mo or a silicide.", "A random 162 steps were searched again on PET-MAD alone, about three times as hard and from another seed. In rev-vdW-DF2 its top was over 0.1 eV lower (about 14% of a typical barrier) in 24, and that much higher in 11. Only 10 of the lower ones were converged saddles that lead to the products, and those were at most 0.5 eV lower.", "As a test of the program alone, VASP made r²SCAN+rVV10 single points on the same structures for 1099 steps of smaller fragments without spin. Its barriers differed from our DFT code's by a mean 0.004 eV (0.6% of their mean size), and by at most 0.03."], "outcome": "The top is a saddle that was converged on DFT's forces, with a negative curvature along its mode. DFT relaxations from its two sides gave the structures before and after it. Those could stop at 0.05 eV/Å, so either may be a shelf and no true minimum.", "top_above_the_reactants_eV": {"rev-vdW-DF2": 1.04, "r²SCAN+rVV10": 1.02, "optB88-vdW": 1.17, "RPBE": 1.1, "range": "0.15 eV, 14% of their mean size (0.15 eV without RPBE)"}, "reaction_energy_eV": {"rev-vdW-DF2": -0.24, "r²SCAN+rVV10": -0.31, "optB88-vdW": -0.23, "RPBE": -0.27, "range": "0.08 eV, 30% of their mean size (0.08 eV without RPBE)", "signs": "agree"}, "rates": {"about": "By transition-state theory, at kT/h over the highest in free energy of the top and the two sides, with no tunnelling, diffusion or count of equivalent paths. Where two fragments meet, a constant is per site, and is to be multiplied by both coverages. The adsorbate's atoms vibrate harmonically on a rigid slab, with imaginary modes and those under 50 cm⁻¹ raised to that, which understates the entropy of what is loosely bound.", "°C": [200, 300, 400], "forward": {"rev-vdW-DF2_zero_point_change_to_the_top_eV": -0.05, "rev-vdW-DF2_prefactor_over_the_top_at_300_°C_per_s": "2.3e+12", "log10_rate_constant_per_s": {"rev-vdW-DF2": [1.8, 3.6, 5.0], "r²SCAN+rVV10": [1.9, 3.7, 5.0], "optB88-vdW": [0.4, 2.5, 4.0], "RPBE": [1.1, 3.1, 4.5], "range": [1.5, 1.2, 1.0], "range_without_RPBE": [1.5, 1.2, 1.0]}}, "backward": {"rev-vdW-DF2_zero_point_change_to_the_top_eV": -0.02, "rev-vdW-DF2_prefactor_over_the_top_at_300_°C_per_s": "3.6e+12", "log10_rate_constant_per_s": {"rev-vdW-DF2": [-0.9, 1.5, 3.2], "r²SCAN+rVV10": [-1.4, 1.0, 2.8], "optB88-vdW": [-2.1, 0.5, 2.3], "RPBE": [-1.8, 0.8, 2.5], "range": [1.2, 1.0, 0.9], "range_without_RPBE": [1.2, 1.0, 0.9]}}}, "in_rev-vdW-DF2": {"apart": {"SiHCH3*": "Si to 1 Si and 1 W", "CH3*": "C to 1 Si", "SiH*": "Si to 2 Si and 1 W"}, "along_the_path": {"before": {"eV_against_the_top_on_the_structures_mesh": -0.19, "parting_C1–Si5_Å": 1.92, "bonded": "Si to 3 Si and 1 W"}, "top": {"eV_against_the_top_on_the_structures_mesh": 0.0, "parting_C1–Si5_Å": 2.1, "bonded": "C to 1 Si; Si to 4 Si and 1 W"}, "after": {"eV_against_the_top_on_the_structures_mesh": -1.22, "parting_C1–Si5_Å": 3.46, "bonded": "C to 1 Si; Si to 4 Si and 2 W"}}, "at_the_top": {"bonds_to_the_slab_Å": {"C1–Si(s)": [2.31], "Si5–Si(s)": [2.41, 2.52, 2.59, 2.85], "Si5–W(s)": [2.64]}, "own_bonds_Å": {"C1–H2": 1.1, "C1–H3": 1.11, "C1–H4": 1.1, "C1–Si5": 2.1, "Si5–H6": 1.5}, "bader_charge_e": -0.17, "bader_charges_e": {"C1": -0.68, "H2": 0.05, "H3": 0.03, "H4": 0.04, "Si5": 1.01, "H6": -0.61}, "work_function_eV": {"clean": 4.63, "with_it": 4.21}, "d_band_centre_of_the_bonded_atoms_when_clean_eV": -0.31, "largest_move_of_a_slab_atom_Å": 0.83, "wavenumbers_cm-1": "151i 122 160 190 223 307 382 509 599 701 774 1196 1364 1370 2083 2883 2952 3029", "structure_Å": "C1 0.00 0.00 2.05; H2 -0.08 -1.00 2.49; H3 -1.03 0.40 2.05; H4 0.57 0.69 2.69; Si5 1.51 -0.30 0.63; H6 2.55 -0.51 1.69; Si(s) -0.61 0.56 -0.11; Si(s) 2.24 -0.78 -1.81; W(s) 1.42 1.64 -1.16; Si(s) 0.54 -2.36 -0.46; Si(s) 3.86 0.85 -0.51"}}, "notes_on_the_results": {"doubts": ["The top moves an atom of the slab by 0.83 Å, so it doesn't simply lie on the face as that was cut."]}, "run_times": ["a search for a fragment's poses with the learned potential PET-MAD (90 atoms): 185 s on 16 vCPUs (AMD EPYC).", "a search for a step's saddles with the learned potential PET-MAD (90 atoms): 1,461 s on 16 vCPUs (AMD EPYC).", "rev-vdW-DF2 search for a saddle and its ends in our DFT code, with the learned potential PET-MAD choosing the steps (90 atoms): 741 s on 16 vCPUs (AMD EPYC).", "rev-vdW-DF2 relaxation of a slab in our DFT code (84 atoms): 26 s on 16 vCPUs (AMD EPYC).", "rev-vdW-DF2 single point on a slab in our DFT code, with a search for lower electronic states, 3 runs (84 to 90 atoms): 16 to 365 s each on 16 vCPUs (AMD EPYC).", "r²SCAN+rVV10 single point on a slab in our DFT code, with a search for lower electronic states, 2 runs (84 to 90 atoms): 82 to 162 s each on 16 vCPUs (AMD EPYC).", "optB88-vdW single point on a slab in our DFT code, with a search for lower electronic states, 2 runs (84 to 90 atoms): 29 to 49 s each on 16 vCPUs (AMD EPYC).", "RPBE single point on a slab in our DFT code, with a search for lower electronic states, 2 runs (84 to 90 atoms): 19 to 41 s each on 16 vCPUs (AMD EPYC).", "searches for saddles and their ends with a learned potential, and not DFT (90 atoms): 34 s on one shared H100.", "rev-vdW-DF2 force constants of an adsorbate by finite differences in our DFT code (90 atoms): 710 s on 16 vCPUs (AMD EPYC)."]}